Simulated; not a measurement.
{"formula": "CuAl2Si2O7F2", "space_group": "Pnma", "property": "vacancy", "of": {"defect": "O vacancy", "site": ["O", "8d", 0.2425, 0.6464, 0.4666], "charge": 0}, "method": {"name": "r²SCAN supercell, relaxed in a fixed cell", "program": "dft", "known_error": "In 25 pure metals the vacancy's energy was 0.3 eV from the measured one on average and up to 1.1 eV off, and O's in twelve oxides 0.8 eV and up to 1.9; no alloy or metallic compound was checked, and of magnetic compounds only two oxides, whose O vacancies were 0.3 and 0.9 eV too high."}, "notes": ["It is in an antiferromagnetic supercell of 112 atoms that repeats every 9.5 Å.", "In the compound the chemical potential of O is at most its element's, and wherever it is lower, the vacancy costs less by as much.", "Only the neutral defect was calculated, though in a crystal with a gap a charged one may cost less.", "An element's sites are numbered in the order in which the structure lists them.", "The remaining notes are on the crystal's structure and ground state.", "r²SCAN can choose the wrong magnetic order, or give one to a crystal that really has none."], "caution": "The crystal's structure or ground state is in some doubt; see the notes after the results.", "values": {"formation_energy_with_its_atom_put_in_its_element_eV": 5.75, "the_same_with_no_atom_moved_eV": 6.08, "element_as": "O₂ molecules", "change_of_net_moment_muB": 0.0}, "structure": {"cell": {"a": 8.866, "b": 14.056, "c": 4.757}, "sites": [["Cu", "4c", 0.1449, 0.25, 0.1381], ["Al", "8d", 0.1312, 0.0498, 0.0957], ["Si", "8d", 0.0616, 0.6464, 0.4044], ["O", "4c", 0.4753, 0.25, 0.7564], ["O", "8d", 0.0134, 0.5582, 0.2001], ["O", "8d", 0.0343, 0.1438, 0.3043], ["O", "8d", 0.2425, 0.6464, 0.4666], ["F", "8d", 0.2463, 0.5316, 0.8952]], "relaxed_in": "r²SCAN", "starting_structure": "a calculated one from the Materials Project"}, "ground_state": {"method": "r²SCAN", "program": "dft", "energy_above_hull_meV_per_atom": 7, "magnetic_order": "antiferromagnetic"}, "notes_on_the_results": {"notes": ["Of the sites that DFT relaxed, the cheapest is O4.", "Relaxing moves the nearest atoms: 1 Si by 0.10 Å inwards; 1 Al by 0.13 Å outwards; 1 Cu by 0.25 Å inwards.", "The crystal's gap in r²SCAN is 2.14 eV, and the vacancy leaves 1.0 electrons in it, about 0.6 eV above the valence band, and 1.0 electrons in it, about 1.3 eV above the valence band. Further filled levels lie up to about 0.2 eV above the valence band.", "A learned potential (PET-OMat) gave DFT its first guesses, and found no other low minimum by pushing the atoms around this vacancy. Also relaxed: O3, 0.07 eV higher (its largest move is Cu's 0.25 Å, its shortest new contact is Cu–Si at 2.77 Å and its highest filled level lies about 1.2 eV above the valence band); O1, 0.39 eV higher (its largest move is Si's 0.18 Å). A further site was relaxed only with that potential, which puts O2 higher, though it can misrank them.", "The remaining notes are on the crystal's structure and ground state.", "Without a U, the gap in r²SCAN of a compound with moments on an open d shell can be several times too narrow."]}, "run_times": {"this_property": ["The learned potential PET-OMat, relaxations of a supercell with a vacancy (111 atoms, 4 defect positions): 95 s on 16 vCPUs (Intel Xeon).", "r²SCAN relaxation in a fixed cell, 4 runs (8 k-points, spin-polarised): from 67 s (111 atoms, 5 steps) to 2.6 min (111 atoms, 9 steps) on 16 vCPUs (AMD EPYC), summing to 6.5 min.", "r²SCAN single point, 7 runs (spin-polarised): from 19 s (56 atoms, 16 k-points) to 1.9 min (111 atoms, 18 k-points) on 16 vCPUs (AMD EPYC), summing to 6.8 min.", "Together these used 4.0 vCPU-hours.", "Its runs, timed or not, include those on the perfect crystal, but not any shared ones behind its element's energy."]}}